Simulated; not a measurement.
{"formula": "Cs2SO4", "space_group": "Pnma", "property": "relaxed structure and ground state", "method": {"name": "LDA", "program": "dft", "in_general": "The crystal is relaxed with density functional theory in a plane-wave PAW code, using LDA, the local density approximation, with spin. DFT starts from a learned potential's guess (PET-MAD or PET-OMat) where that lies near the starting structure, and from the starting structure too where the guess goes far. A few collinear magnetic orders are tried wherever a moment survives, and the relaxation keeps the starting symmetry unless such an order lowers it. All this is at 0 K, for perfectly ordered crystals, without zero-point energy, spin–orbit coupling, a Hubbard U or long-range dispersion forces.", "caveats": ["Its PAW files were made for PBE, and in tests two programs' LDA formation energies typically differed by 0.01 eV per atom, and by 0.02 in oxides."]}, "structure": {"cell": {"a": 7.994, "b": 6.075, "c": 10.634}, "sites": [["Cs", "4c", 0.0147, 0.25, 0.1993], ["Cs", "4c", 0.3254, 0.25, 0.9076], ["S", "4c", 0.2587, 0.25, 0.5821], ["O", "4c", 0.2022, 0.25, 0.4489], ["O", "4c", 0.4436, 0.25, 0.5889], ["O", "8d", 0.1919, 0.0506, 0.6453]], "relaxed_in": "LDA", "starting_structure": "a measured one from the Crystallography Open Database", "before_relaxation": {"space_group": "Pnma", "cell": {"a": 8.239, "b": 6.256, "c": 10.937}, "sites": [["Cs", "4c", 0.0112, 0.25, 0.2015], ["Cs", "4c", 0.323, 0.25, 0.9094], ["S", "4c", 0.2594, 0.25, 0.5827], ["O", "4c", 0.2023, 0.25, 0.4546], ["O", "4c", 0.4374, 0.25, 0.5867], ["O", "8d", 0.1961, 0.0576, 0.6446]]}}, "values": {"volume_Å3_per_atom": 18.44, "density_g_per_cm3": 4.65, "formation_energy_eV_per_atom": -2.198, "band_gap_eV": 5.6, "least_direct_gap_eV": 5.64, "magnetic_order": "none"}, "measured": ["Measured at an unlisted temperature: a = 8.239 Å, b = 6.256 Å and c = 10.937 Å (Weber et al., Journal of Physics: Condensed Matter 1, 8543, 1989; COD 1530987). The relaxed volume is 8.4% smaller. In the measured cell, the relaxed fractional coordinates put every atom within 0.07 Å of its measured place."], "notes_on_the_results": {"notes": ["Relaxed Cs₂SO₄: space group Pnma, 28 atoms in the primitive cell, 18.44 Å³ per atom, 4.65 g/cm³", "Neighbours: Cs1 has 9 O at 2.95 to 3.27 Å. Cs2 has 11 O at 3.05 to 3.52 Å [2 more O at 4.19 Å]. S has 4 O (1 at 1.48 and 3 at 1.49 Å). O1 has 1 S at 1.49 Å and 5 Cs at 2.95 to 3.38 Å. O2 has 1 S at 1.48 Å and 5 Cs at 3.05 to 3.52 Å. O3 has 1 S at 1.49 Å and 5 Cs at 2.97 to 3.22 Å. The shortest Cs–S distance is 3.47 Å and Cs–Cs 3.97 Å.", "Formation energy: −2.198 eV per atom, from bcc Cs (space group Im-3m), orthorhombic S₈ (space group Fddd) and O₂ molecules.", "Magnetism: no moments survive from a start with parallel spins.", "Band gap (LDA): 5.60 eV, indirect, from a point near k = (0, 0.28, 0) to Γ. At their nearest, the two edges' k-points lie 0.29 Å⁻¹ apart. The least direct gap is 5.64 eV, at Γ. Here k is in the reciprocal axes of the conventional cell."]}, "run_times": {"this_calculation": ["LDA single point, 2 runs (28 atoms): 17 s (72 k-points) and 47 s (24 k-points, spin-polarised) on 4 vCPUs (AMD EPYC).", "LDA relaxation (28 atoms, 24 k-points, 7 steps): 39 s on 16 vCPUs (Intel Xeon).", "LDA single point with band energies (28 atoms, 24 k-points, bands at 43 k-points): 9 s on 16 vCPUs (AMD EPYC).", "LDA single point with band energies (28 atoms, 24 k-points, bands at 11 k-points): 18 s on 4 vCPUs (AMD EPYC).", "Together these used 18 vCPU-minutes."]}}